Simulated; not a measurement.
{"material": "amorphous Al₇₂Hf₁₂Zr₉Y₇ oxide", "nominal_atomic_percent": {"Al": 27.64, "Hf": 4.61, "O": 61.61, "Y": 2.69, "Zr": 3.45}, "how_its_cells_were_made": "The learned potential PET-MAD-S 1.6 cooled 6 melts of about 99 atoms (starting temperature 2900 to 3600 K) at 65 to 79 K/ps, with its pressure corrected to DFT's, to 45% of their starting temperature, and then to 300 K in a few ps. VASP, in r²SCAN+rVV10 without spin, then relaxed each glass's atoms and volume at 0 K. Springs kept the hot anions from pairing. So fast a quench leaves more disorder than a real glass has, and the composition may really crystallise or unmix.", "cell": "Number 3 of 6. One cell's values scatter about the glass's.", "atoms_in_the_cell": {"Al": 27, "Hf": 5, "O": 61, "Y": 3, "Zr": 3}, "structure": {"method": "A learned potential's quench, last relaxed in r²SCAN+rVV10 by our DFT code.", "cubic_cell_side_angstrom": 10.422, "positions_angstrom": {"Al": [[7.11, 8.7, 4.99], [2.06, 10.06, 4.52], [0.68, 2.12, 0.68], [4.73, 10.35, 4.13], [5.39, 8.46, 1.83], [5.58, 6.38, 4.29], [3.14, 1.34, 6.77], [6.06, 4.82, 6.37], [9.13, 4.07, 3.69], [8.6, 6.71, 5.79], [6.36, 3.01, 4.13], [1.71, 5.14, 3.75], [1.1, 6.95, 5.71], [5.89, 2.29, 7.65], [7.18, 9.45, 7.71], [6.64, 0.78, 10.09], [7.44, 0.32, 2.6], [10.21, 4.02, 9.47], [0.33, 1.49, 3.64], [10.24, 7.47, 8.6], [7.88, 5.86, 8.64], [5.0, 5.06, 9.47], [8.12, 8.15, 0.5], [0.81, 9.72, 7.0], [4.93, 8.5, 9.67], [3.31, 2.59, 4.22], [2.73, 6.88, 9.06]], "Hf": [[8.31, 1.21, 5.74], [4.11, 8.27, 6.72], [0.2, 5.98, 1.17], [2.78, 7.69, 2.44], [9.66, 8.56, 3.07]], "O": [[2.85, 3.9, 3.21], [0.88, 8.02, 1.99], [1.99, 1.44, 4.2], [6.38, 8.1, 0.44], [1.02, 3.97, 0.38], [1.0, 3.72, 8.07], [5.86, 9.85, 2.78], [2.28, 5.83, 1.74], [3.26, 9.48, 3.4], [0.41, 10.13, 3.76], [9.78, 2.6, 4.71], [5.12, 4.21, 7.77], [0.1, 4.94, 2.98], [7.3, 5.94, 6.97], [2.5, 6.76, 7.23], [8.2, 9.77, 4.15], [2.58, 2.03, 0.83], [9.57, 2.43, 9.95], [6.73, 5.25, 9.71], [4.86, 7.13, 2.9], [5.44, 9.08, 5.22], [5.16, 10.3, 10.04], [9.15, 2.26, 7.3], [10.24, 2.1, 2.17], [8.97, 7.12, 1.67], [5.65, 8.66, 7.97], [6.67, 3.0, 6.09], [3.11, 4.93, 9.44], [7.95, 8.43, 6.51], [3.2, 8.76, 8.68], [4.85, 6.55, 5.94], [3.25, 2.87, 5.93], [1.69, 8.78, 5.83], [8.88, 4.97, 5.21], [9.96, 7.38, 4.65], [0.8, 0.62, 10.13], [6.69, 2.28, 9.2], [7.11, 1.4, 1.22], [5.61, 4.63, 4.58], [4.26, 1.58, 8.05], [6.81, 0.6, 6.93], [1.7, 0.72, 7.57], [1.01, 6.75, 9.7], [7.57, 3.85, 2.93], [7.94, 10.16, 9.21], [1.26, 4.93, 5.53], [4.98, 4.03, 0.59], [2.24, 6.78, 4.23], [10.17, 6.77, 6.98], [4.52, 6.79, 9.31], [9.15, 4.74, 8.24], [8.61, 7.39, 9.32], [3.54, 0.02, 5.68], [9.76, 0.05, 6.5], [7.24, 7.06, 4.41], [9.19, 4.93, 0.28], [7.37, 1.54, 3.96], [8.45, 9.54, 1.62], [0.16, 9.15, 8.49], [3.85, 8.47, 0.89], [4.85, 1.81, 3.92]], "Y": [[2.85, 4.54, 7.25], [3.02, 0.44, 9.67], [7.38, 3.58, 0.64]], "Zr": [[10.03, 3.94, 6.57], [9.76, 0.79, 8.75], [3.05, 3.98, 0.99]]}}, "density": {"method": "The volume that VASP's r²SCAN+rVV10 gave after the learned potential's quench.", "known_error": "It was 4% from the measured density (root mean square) in 45 oxide glasses and dense films.", "g_per_cm3": 4.6}, "thermal_conductivity": {"method": "Calculated by the harmonic theory of Allen and Feldman, in r²SCAN+rVV10 without spin, by our plane-wave PAW DFT code. That relaxed the cell's atoms again at its volume, to 0.003 eV/Å, and found its force constants by perturbation theory, at 500 eV and Γ. They were interpolated to 4×4×4 wavevectors, with the long-ranged forces of the Born charges. A mode's diffusivity sums its couplings to the others by the heat flux, and we gave that sum's delta function a Gaussian's standard deviation of 1.4 meV, which is four spacings of the lower half of the modes. The modes have Bose–Einstein statistics, and the structure is frozen at every temperature. Anharmonicity, the long free paths of sound waves, any electrons' heat and a film's interfaces are left out.", "known_error": "It usually reads low, and it failed its check on films. For about 55 bulk oxide glasses at room temperature, it gave a median 0.8 of the measured value, and 0.65 to 1.1 for eight in ten. About a quarter of those were measured as diffusivities, which we multiplied by our own heat capacities. For 19 oxide and nitride films the median was 0.8 too, but that range was 0.5 to 1.6, and it predicted the changes between one laboratory's films no better than assuming none. In–Zn and In–Ga–Zn oxides read 0.45 to 0.75, and no oxide of Hf or Zr could be checked. Other temperatures are nearly unchecked, and the cold values can be much lower still, as Si₃N₄'s was at 100 K.", "at_300_k_w_per_m_k": 1.04, "along_x_y_and_z_at_300_k_w_per_m_k": [1.11, 1.01, 0.991], "by_temperature_w_per_m_k": {"100 K": 0.418, "150 K": 0.639, "200 K": 0.812, "250 K": 0.942, "300 K": 1.04, "400 K": 1.16, "500 K": 1.23, "600 K": 1.28}}, "dielectric_response": {"method": "Perturbation theory in r²SCAN+rVV10 by our DFT code, on a shifted 2×2×2 mesh, with the ions' part from the harmonic modes at Γ. One soft mode can dominate that part in a cell.", "known_error": "These weren't themselves checked against measurements. In 356 oxide cells both constants were a median 2% above those of a method in VASP, whose static constant erred by about 25% against measured oxides. That one was 1.6 to 1.8 times too high for five of nine films with much La or Zr, and only 0.4 to 0.6 of the four highest measured constants, those of Nb₂O₅, SrTa₂O₆, LaLuO₃ and a bismuth borate.", "electronic_dielectric_constant": 3.29, "static_dielectric_constant": 11.9, "mean_born_charges_e": {"Al": 2.82, "Hf": 4.64, "O": -2.04, "Y": 3.81, "Zr": 4.59}}, "run_times": ["r²SCAN+rVV10 relaxation, perturbation theory with a field and Allen–Feldman sums in our DFT code (99 atoms): 442 s on 16 vCPUs (AMD EPYC)."]}